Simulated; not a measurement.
{"formula": "LiCoBO3", "space_group": "P-1", "property": "magnetic ground state among collinear orders", "method": {"name": "r²SCAN+U (U = 2.3 eV on Co)", "program": "dft", "known_error": "On oxides and halides with a U in our tests, it told rightly whether a magnet has a net moment or is an antiferromagnet in 158 of 184, missed measured ordered moments by 0.3 μB on average, and gave an order to 10 of 11 that really have none. Its competing phases and elements may have used any of our builds. Put on one zero, their energies agreed within 0.13 meV per atom in nine of ten, but about one magnetic run in fifty ended in another state."}, "notes": ["The moments are spins alone, and a site's is that within a sphere whose radius is about 0.4 of its atom's shortest bond.", "A label such as O1 counts that element's sites, in the structure's order.", "In our tests on oxides, the gap in r²SCAN with a U missed measured ones by 0.5 eV on average, and was about as often too wide as too narrow."], "caution": "Some of these results are doubtful; see the notes after them.", "structure": {"cell": {"a": 5.112, "b": 5.109, "c": 5.995, "alpha": 62.89, "beta": 64.57, "gamma": 60.06}, "sites": [["Li", "2i", 0.1244, 0.2622, 0.1752], ["Co", "2i", 0.2528, 0.1124, 0.7235], ["B", "2i", 0.42, 0.5781, 0.2384], ["O", "2i", 0.1758, 0.8634, 0.184], ["O", "2i", 0.2933, 0.4318, 0.7952], ["O", "2i", 0.3783, 0.295, 0.3189]], "relaxed_in": "r²SCAN+U (U = 2.3 eV on Co)", "starting_structure": "a calculated one from the Alexandria database"}, "values": {"magnetic_order": "antiferromagnetic", "kind_of_order_is_decided_in_this_method": true, "net_moment_μB_per_formula_unit": 0.0, "site_moments_μB": {"Co": [2.53, -2.53], "O1": [0.04, -0.04]}, "list_of_orders": [{"order": "the ground state's order (spins opposed in all of the Co–Co pairs at 3.00 Å, none at 3.95 Å and all at 4.42 Å)", "energy_meV_per_magnetic_atom": -4.0}, {"order": "spins opposed in none of the Co–Co pairs at 3.00 Å, all at 3.95 Å and none at 4.42 Å", "energy_meV_per_magnetic_atom": -3.3}, {"order": "spins opposed in all of the Co–Co pairs at 3.00 Å, none at 3.95 Å and none at 4.42 Å", "energy_meV_per_magnetic_atom": -2.9}, {"order": "spins opposed in none of the Co–Co pairs at 3.00 Å, all at 3.95 Å and all at 4.42 Å", "energy_meV_per_magnetic_atom": -2.8}, {"order": "parallel spins", "energy_meV_per_magnetic_atom": 0}]}, "ground_state": {"method": "r²SCAN+U", "program": "dft", "energy_above_hull_meV_per_atom": 0}, "notes_on_the_results": {"notes": ["By their coarse meshes of k-points, the list's energies can be several meV off.", "Spins are opposed in all of the Co–Co pairs at 3.00 Å and in none at 3.34 Å. The spins form alternating (1 −2 0) layers, 1.7 Å apart.", "This is the lowest state found from 22 collinear starts. The list's distances and energies, per Co, are from rougher runs with fewer k-points, on the structure relaxed from parallel spins. With the full k-points, and relaxed only where that promised a gain, this state lies 4.0 meV per Co below parallel spins. Relaxing this order promised next to no gain, so its structure is the one to which the parallel start relaxed. The list leaves out further states, from −2.2 up.", "The electrons with a U may settle in several states, and this is the lowest that a search found in this cell."]}}